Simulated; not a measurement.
{"formula": "PaTeClO6", "space_group": "Imma", "property": "electric field gradients and quadrupole couplings", "method": {"name": "r²SCAN", "program": "dft", "known_error": "In our tests on 74 crystals, 83 quadrupole couplings of various elements lay typically 10% from the measured ones, and within 25% four times in five, though small ones can be far off."}, "notes": ["The gradients are for atoms at rest. Vzz is the tensor's principal value of largest size. A coupling is the size of eQVzz/h, for the isotope's tabulated quadrupole moment Q (Stone, IAEA, INDC(NDS)-0833, 2021). A site's number counts its element's sites in the structure's order. The gradients are calculated with harder PAW data than usual, which can change the gradients at elements other than Pa by about a tenth.", "Spin–orbit coupling is left out, which can move the gradients at and beside Pa and Te. In our tests it moved some heavy elements' by next to nothing, and Bi's in Bi₂Se₃ by over half.", "The remaining notes are on the crystal's structure and ground state.", "Few compounds of Pa have been made, so a missing competing phase is likelier than usual.", "Where empty 5f levels set the gap, that in r²SCAN can be far narrower than a hybrid functional's, and we haven't tested it against measurement."], "values": {"sites": {"Pa": {"Vzz_1e21_V_per_m2": -55.4, "asymmetry": 0.6, "Vzz_axis": "at 44° to its shortest bond (to O)"}, "Te": {"Vzz_1e21_V_per_m2": 6.31, "asymmetry": 0.26}, "Cl": {"Vzz_1e21_V_per_m2": 61.3, "asymmetry": 0.06, "isotope": "35Cl", "quadrupole_coupling_size_MHz": 121, "highest_NQR_line_MHz": 60.6}, "O1": {"Vzz_1e21_V_per_m2": 14.9, "asymmetry": 0.6, "isotope": "17O", "quadrupole_coupling_size_MHz": 9.2, "highest_NQR_line_MHz": 2.6}, "O2": {"Vzz_1e21_V_per_m2": 24.8, "asymmetry": 0.21, "isotope": "17O", "quadrupole_coupling_size_MHz": 15.4, "highest_NQR_line_MHz": 4.57}, "O3": {"Vzz_1e21_V_per_m2": 11.0, "asymmetry": 0.12, "isotope": "17O", "quadrupole_coupling_size_MHz": 6.82, "highest_NQR_line_MHz": 2.04}}}, "structure": {"cell": {"a": 7.229, "b": 8.684, "c": 10.422}, "sites": [["Pa", "4a", 0, 0, 0], ["Te", "4c", 0.25, 0.25, 0.25], ["Cl", "4e", 0, 0.25, 0.7407], ["O", "4e", 0, 0.25, 0.3156], ["O", "4e", 0, 0.25, 0.9028], ["O", "16j", 0.1946, 0.0951, 0.1253]], "relaxed_in": "r²SCAN", "starting_structure": "a calculated one from the Alexandria database"}, "ground_state": {"method": "r²SCAN", "program": "dft", "energy_above_hull_meV_per_atom": 90, "magnetic_order": "none"}, "run_times": {"this_property": ["r²SCAN single point with electric field gradients (18 atoms, 5×5×5 k-mesh, 800 eV cutoff): 1.7 min on 4 vCPUs (Intel Xeon)."]}}